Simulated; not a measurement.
{"formula": "FeGa2SeS3", "space_group": "P1", "property": "magnetic ground state among collinear orders", "method": {"name": "r²SCAN", "program": "dft", "known_error": "On insulators without a U in our tests, it told rightly whether a magnet has a net moment or is an antiferromagnet in 124 of 135, missed measured ordered moments by 0.4 μB on average, and gave an order to 9 of 22 that really have none. Its competing phases and elements may have used any of our builds. Put on one zero, their energies agreed within 0.13 meV per atom in nine of ten, but about one magnetic run in fifty ended in another state."}, "notes": ["The moments are spins alone, and a site's is that within a sphere whose radius is about 0.4 of its atom's shortest bond.", "A label such as S1 counts that element's sites, in the structure's order."], "caution": "Some of these results are doubtful; see the notes after them.", "structure": {"cell": {"a": 5.407, "b": 5.491, "c": 6.4, "alpha": 114.37, "beta": 114.25, "gamma": 90.8}, "sites": [["Fe", "1a", 0, 0, 0], ["Ga", "1a", 0.2315, 0.745, 0.4884], ["Ga", "1a", 0.485, 0.5052, 0.9918], ["Se", "1a", 0.6152, 0.1326, 0.7213], ["S", "1a", 0.112, 0.62, 0.7393], ["S", "1a", 0.3656, 0.3847, 0.2469], ["S", "1a", 0.8616, 0.8703, 0.2457]], "relaxed_in": "r²SCAN", "starting_structure": "a calculated one from the Open Quantum Materials Database"}, "values": {"magnetic_order": "antiferromagnetic", "kind_of_order_is_decided_in_this_method": true, "net_moment_μB_per_formula_unit": 0.0, "site_moments_μB": {"Fe": [3.29, -3.29], "Se": [0.03, -0.03], "S1": [0.04, -0.04], "S2": [0.04, -0.04], "S3": [0.05, -0.05]}, "list_of_orders": [{"order": "the ground state's order (spins opposed in none of the Fe–Fe pairs at 5.41 Å, all at 5.49 Å and none at 6.40 Å)", "energy_meV_per_magnetic_atom": -4.0}, {"order": "spins opposed in all of the Fe–Fe pairs at 5.41 Å, all at 5.49 Å and all at 6.40 Å", "energy_meV_per_magnetic_atom": -3.9}, {"order": "spins opposed in none of the Fe–Fe pairs at 5.41 Å, all at 5.49 Å and all at 6.40 Å", "energy_meV_per_magnetic_atom": -3.2}, {"order": "spins opposed in all of the Fe–Fe pairs at 5.41 Å, none at 5.49 Å and none at 6.40 Å", "energy_meV_per_magnetic_atom": -2.9}, {"order": "parallel spins", "energy_meV_per_magnetic_atom": 0}]}, "ground_state": {"method": "r²SCAN", "program": "dft", "energy_above_hull_meV_per_atom": 15}, "notes_on_the_results": {"notes": ["By their coarse meshes of k-points, the list's energies can be several meV off.", "Spins are parallel out to 5.41 Å, and opposed in all of the Fe–Fe pairs at 5.49 Å and in none at 6.40 Å. The spins form alternating (010) layers, 4.9 Å apart.", "This is the lowest state found from nine collinear starts. The list's distances and energies, per Fe, are from rougher runs with fewer k-points, on the structure relaxed from parallel spins. With the full k-points, and relaxed only where that promised a gain, this state lies 3.9 meV per Fe below parallel spins. Relaxing this order promised next to no gain, so its structure is the one to which the parallel start relaxed. The list leaves out further states, from −2.4 up.", "Without a U, the gap in r²SCAN of a compound with moments on an open d shell can be several times too narrow."]}}